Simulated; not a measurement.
{"formula": "Ti(SeO3)2", "space_group": "R3", "property": "band gap", "method": {"name": "HSE06, without phonons or spin–orbit coupling, but for the values that name the coupling", "program": "dft", "known_error": "In our tests on 25 oxides of early transition metals to which it gave 2 to 4 eV, HSE06 missed the measured gap, mostly an edge of absorption, by 0.4 eV on average, and was usually too wide."}, "notes": ["Coordinates of k are in the reciprocal axes of the conventional cell."], "structure": {"cell": {"a": 4.898, "c": 18.217}, "sites": [["Ti", "3a", 0, 0, 0], ["Se", "3a", 0, 0, 0.2298], ["Se", "3a", 0, 0, 0.4374], ["O", "9b", -0.0028, 0.6295, 0.6025], ["O", "9b", -0.0026, 0.3684, 0.7314]], "relaxed_in": "r²SCAN+rVV10", "starting_structure": "a calculated one from the Alexandria database"}, "values": {"band_gap_eV": 3.79, "gap_type": "indirect", "valence_top_at": "zone-boundary point k = (0, 0, 1.5)", "conduction_bottom_at": "zone-boundary point k = (0.5, 0, 0.5)", "least_direct_gap_eV": 4.11, "least_direct_gap_at": "zone-boundary point k = (0, 0, 1.5)", "band_gap_with_spin_orbit_eV": 3.78}, "ground_state": {"method": "r²SCAN+rVV10", "program": "dft", "energy_above_hull_meV_per_atom": 64, "band_gap_eV": 2.7, "magnetic_order": "none"}, "notes_on_the_results": {"notes": ["The gap with spin–orbit coupling is HSE06's, less the 0.01 eV that the coupling takes from the gap in r²SCAN on this structure.", "The remaining notes are on the crystal's structure and ground state.", "The crystal lies 64 meV per atom above another structure of this formula, a measured one (COD 1530271) in space group P2_1/c."]}, "run_times": {"this_property": ["HSE06 single point with band energies (9 atoms, 81 k-points, bands at 4 k-points): 17 s on 16 vCPUs (AMD EPYC).", "r²SCAN single point, 2 runs (9 atoms): 7 s (81 k-points) and 11 s (320 k-points) on 4 vCPUs (AMD EPYC).", "r²SCAN single point with band energies, 3 runs (9 atoms, 81 k-points): from 8 s (bands at 22 k-points) to 13 s (bands at 99 k-points) on 4 vCPUs (AMD EPYC), summing to 30 s.", "r²SCAN+SOC single point with band energies (9 atoms, 81 k-points, with a search for the band edges over many further k-points): 17 s on 16 vCPUs (AMD EPYC).", "Together these used 12 vCPU-minutes.", "Of these, the runs added for a study of the band edges with spin–orbit coupling (methods run: r²SCAN, r²SCAN+SOC) used 7.7 vCPU-minutes.", "A calculation may also rest on runs that weren't added for it."]}}